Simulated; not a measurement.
{"formula": "Y6Ag2Ge", "space_group": "P-62m", "property": "relaxed structure and formation energy", "method": {"name": "r²SCAN", "program": "dft", "known_error": "On alloys and other crystals with few anions or none in our tests, it missed measured formation enthalpies by 0.05 eV per atom and volumes by 1.5% on average. Its competing phases and elements may have used any of our builds. Put on one zero, their energies agreed within 0.13 meV per atom in nine of ten, but about one magnetic run in fifty ended in another state."}, "notes": ["A learned potential took the relaxation's first steps, and DFT finished it. No distortion of lower symmetry was looked for, except any that an order of spins or orbitals brings, so the crystal may be unstable against one.", "The hull is built from a list of measured and predicted phases of these elements, in the same method. Most of those were relaxed by a learned potential and then loosely by DFT, which in a few left the potential's cell as it was.", "In our tests the cohesive energies of 22 transition metals missed by 0.4 eV per atom on average, and a compound carries its elements' errors in proportion.", "The states at the Fermi level are averaged over about 0.1 eV.", "A label such as Y1 counts that element's sites, in the structure's order.", "The formation energy is relative to hcp Y (ferromagnetic in r²SCAN, unlike the real metal; the moments lower that metal by about 40 meV per Y atom), fcc Ag and diamond Ge.", "Our list of phases has no other structure of this formula, so none was compared.", "r²SCAN can give a metal moments that are too large, or that the real one lacks, and can choose the wrong order."], "structure": {"cell": {"a": 8.255, "c": 4.126}, "sites": [["Y", "3f", 0.2535, 0, 0], ["Y", "3g", 0.5981, 0, 0.5], ["Ag", "2c", "1/3", "2/3", 0], ["Ge", "1b", 0, 0, 0.5]], "relaxed_in": "r²SCAN", "before_relaxation": {"source": "a calculated one from the Open Quantum Materials Database", "space_group": "P-62m", "cell": {"a": 8.247, "c": 4.14}, "sites": [["Y", "3f", 0.2567, 0, 0], ["Y", "3g", 0.6045, 0, 0.5], ["Ag", "2c", "1/3", "2/3", 0], ["Ge", "1b", 0, 0, 0.5]]}}, "values": {"formation_energy_eV_per_atom": -0.353, "energy_above_hull_meV_per_atom": 69, "cohesive_energy_eV_per_atom": 4.17, "band_gap_eV": 0.0, "states_at_fermi_level_per_eV_per_atom": 0.67, "unenhanced_sommerfeld_coefficient_mJ_per_K2_per_mol_of_atoms": 1.58, "density_g_per_cm3": 5.6, "volume_Å3_per_atom": 27.06, "magnetic_order": "ferromagnetic", "kind_of_order_is_decided_in_this_method": true, "net_moment_μB_per_formula_unit": 3.59, "dimensions_of_bonding": 3, "is_polar": false, "nearest_neighbours_Å": {"Y–Ge": 2.94, "Y–Ag": 3.13}, "neighbours": {"Y1": "2 Ge at 2.94 Å, 2 Ag at 3.13 Å and 8 Y (2 at 3.51, 4 at 3.56 and 2 at 3.62 Å)", "Y2": "4 Ag at 3.25 Å, 1 Ge at 3.32 Å and 6 Y (2 at 3.51 and 4 at 3.56 Å)", "Ag": "9 Y (3 at 3.13 and 6 at 3.25 Å)", "Ge": "9 Y (6 at 2.94 and 3 at 3.32 Å) [tricapped trigonal prism]"}, "lowest_mixture_of_other_formulas": [{"formula": "Y2Ag", "space_group": "Pnma", "share_of_atoms": 0.667, "formation_energy_eV_per_atom": -0.221, "structure_is_by_analogy": true}, {"formula": "Y5Ge3", "space_group": "P6_3/mcm", "share_of_atoms": 0.296, "formation_energy_eV_per_atom": -0.927, "structure_is_from": "the Materials Project"}, {"formula": "Y", "share_of_atoms": 0.037}], "energy_above_that_mixture_meV_per_atom": 69}, "run_times": {"relaxation_and_ground_state": ["The learned potential PET-MAD, first guess at the structure, which DFT may not use (9 atoms): 12 s on 4 vCPUs (AMD EPYC).", "r²SCAN single point, 6 runs (9 atoms): from 15 s (250 k-points, light settings) to 74 s (432 k-points, spin-polarised) on 4 vCPUs (Intel Xeon), summing to 4.3 min.", "r²SCAN single point, 4 runs (spin-polarised, light settings): from 23 s (9 atoms, 250 k-points) to 79 s (18 atoms, 180 k-points) on 16 vCPUs, summing to 3.9 min.", "r²SCAN relaxation, 4 runs (spin-polarised): from 22 s (9 atoms, 225 k-points, 6 steps) to 62 s (18 atoms, 5×5×5 k-mesh, 5 steps) on 16 vCPUs (AMD EPYC), summing to 3.3 min.", "r²SCAN single point with band energies (9 atoms, 432 k-points, bands at 98 k-points, spin-polarised): 29 s on 16 vCPUs (AMD EPYC).", "Together these used 2.3 vCPU-hours."]}}